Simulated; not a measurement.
{"formula": "ErFe2B2", "space_group": "I4/mmm", "property": "phonon spectrum", "method": {"name": "harmonic phonons by finite displacements in r²SCAN", "program": "Our DFT code for the forces and phonopy 4.13 for the interpolation, with our own scripts for the force constants and sums", "known_error": "In our tests on crystals that r²SCAN makes magnetic metals, the highest optical frequency at Γ, without any longitudinal shift, was typically 4% from the measured one and at worst 19% (12 crystals), but it gave a stable ferromagnet (hcp Co) a large imaginary mode in two programs."}, "notes": ["The force constants are from frozen waves at 13 distinct wavevectors, on a superlattice that is at least 13 Å across.", "The electrons are smeared by 0.15 eV, which weakens any anomaly that comes from the Fermi surface.", "The sums over the modes are given whether or not the crystal survives to each temperature, and leave out anharmonicity, thermal expansion, the electrons' part and the spins' part.", "The sums also lack the part of the 4f electrons that are held in the core.", "The k-points can move a metal's low modes far: in our tests a denser mesh raised one by half in one metal, and made a large imaginary one real in another.", "An instability that the Fermi surface causes between the calculated wavevectors could be missed, as could a weak one to a uniform strain.", "The Debye temperature is that of a Debye spectrum with the same mean frequency, and can lie far from the usual one, which rests on the sound waves.", "Wavevectors q are in the reciprocal axes of the conventional cell.", "Our tests of these vibrations against measurement had no crystal with a partly filled 4f shell in the core.", "The remaining notes are on the crystal's structure and ground state.", "Er is calculated as trivalent, with its 4f electrons held in the core, so their moment and levels are left out. Its PAW file is pslibrary's, regenerated with an added f projector that was set by agreement with VASP.", "r²SCAN puts the magnetic metals Cr, Fe and Co too low in energy beside many of their compounds, so one that has been made can seem unstable, most of all where that element is among its competing phases.", "r²SCAN can give a metal moments that are too large, or that the real one lacks, and can choose the wrong order."], "caution": "Some of these results are doubtful; see the notes after them.", "structure": {"cell": {"a": 3.46, "c": 9.474}, "sites": [["Er", "2a", 0, 0, 0], ["Fe", "4d", 0, 0.5, 0.25], ["B", "4e", 0, 0, 0.386]], "relaxed_in": "r²SCAN", "starting_structure": "a measured one from the Crystallography Open Database"}, "values": {"has_imaginary_modes": false, "highest_frequency_cm-1": 566, "optical_frequencies_at_gamma_cm-1": [156, 156, 218, 290, 305, 315, 315, 477, 477, 542, 542, 556], "frequencies_at_zone_boundary_cm-1": {"q = (1/2, 0, 1/2)": [50, 121, 132, 198, 209, 259, 265, 275, 281, 380, 463, 474, 516, 535, 541], "q = (0, 0, 1)": [101, 101, 147, 147, 148, 155, 291, 299, 299, 441, 467, 467, 469, 538, 538], "q = (1/2, 1/2, 0)": [134, 134, 136, 162, 164, 181, 267, 283, 288, 398, 417, 487, 514, 523, 566]}, "dispersion_cm-1": {"(ζ, 0, 0)": {"ζ = 0": [0, 0, 0, 156, 156, 218, 290, 305, 315, 315, 477, 477, 542, 542, 556], "ζ = 1/4*": [92, 93, 113, 149, 192, 219, 281, 302, 306, 309, 473, 475, 526, 538, 557], "ζ = 1/2": [25, 121, 132, 192, 227, 261, 272, 272, 273, 368, 465, 474, 516, 536, 543], "ζ = 3/4*": [58, 111, 130, 183, 196, 199, 286, 288, 293, 419, 470, 471, 485, 533, 540], "ζ = 1": [101, 101, 147, 147, 148, 155, 291, 299, 299, 441, 467, 467, 469, 538, 538]}, "(ζ, ζ, 0)": {"ζ = 0": [0, 0, 0, 156, 156, 218, 290, 305, 315, 315, 477, 477, 542, 542, 556], "ζ = 1/8*": [28, 68, 101, 154, 179, 218, 288, 301, 306, 314, 474, 477, 533, 535, 561], "ζ = 1/4": [80, 119, 119, 154, 211, 226, 275, 281, 309, 324, 461, 481, 524, 526, 563], "ζ = 3/8*": [121, 124, 137, 160, 196, 212, 252, 272, 302, 370, 435, 485, 516, 523, 565], "ζ = 1/2": [134, 134, 136, 162, 164, 181, 267, 283, 288, 398, 417, 487, 514, 523, 566]}, "(0, 0, ζ)": {"ζ = 0": [0, 0, 0, 156, 156, 218, 290, 305, 315, 315, 477, 477, 542, 542, 556], "ζ = 1/4*": [35, 35, 42, 155, 155, 214, 291, 314, 314, 317, 477, 477, 541, 541, 551], "ζ = 1/2": [67, 67, 82, 153, 153, 200, 291, 309, 309, 353, 474, 474, 532, 540, 540], "ζ = 3/4*": [91, 91, 118, 149, 149, 178, 291, 303, 303, 402, 469, 469, 501, 539, 539], "ζ = 1": [101, 101, 147, 147, 148, 155, 291, 299, 299, 441, 467, 467, 469, 538, 538]}}, "density_of_states": {"bin_width_cm-1": 40, "percent_of_modes": [0, 4, 7, 11, 9, 7, 9, 14, 2, 4, 2, 12, 5, 15, 1]}, "mean_frequency_cm-1": 311, "mean_frequency_by_element_cm-1": {"Er": 130, "Fe": 259, "B": 453}, "debye_temperature_of_the_mean_frequency_K": 596, "widest_gap_cm-1": 0, "zero_point_energy_meV_per_atom": 57.8, "vibrational_free_energy_meV_per_atom": {"50 K": 58, "100 K": 56, "200 K": 46, "298 K": 27, "600 K": -67, "1000 K": -248}, "vibrational_entropy_J_per_K_mol_atoms": {"50 K": 1.5, "100 K": 5.4, "200 K": 14.2, "298 K": 21.6, "600 K": 37.1, "1000 K": 49.4}, "isochoric_heat_capacity_J_per_K_mol_atoms": {"50 K": 3.2, "100 K": 8.8, "200 K": 16.5, "298 K": 20.2, "600 K": 23.6, "1000 K": 24.4}, "isochoric_specific_heat_at_298_K_J_per_g_K": 0.337, "mean_on_site_force_constant_N_per_m": {"Er": 194, "Fe": 246, "B": 140}, "rms_displacement_along_one_axis_at_298_K_Å": null, "rms_displacement_along_one_axis_at_0_K_Å": null, "rms_displacement_by_axis_at_298_K_Å": null}, "ground_state": {"method": "r²SCAN", "program": "our DFT code", "energy_above_hull_meV_per_atom": 46, "magnetic_order_without_4f_moments": "ferromagnetic"}, "notes_on_the_results": {"notes": ["No mode is imaginary at the wavevectors that were calculated. Between them the interpolation dips to 6i cm⁻¹ in a few modes, which is probably its own error.", "The zone's boundary is listed only where a wave doubles the cell. The softest mode there has 45% of its kinetic energy on Er, 31% on B and 24% on Fe. B moves furthest.", "The spectrum has no gap wider than 6 cm⁻¹.", "The displacements are unsettled and may be far off, and the sums at 50 to 200 K are less sure than the rest, since they rest on the longest waves, which the interpolation makes too soft.", "The forces are those of its calculated ferromagnetic order at 0 K.", "The dispersion's lines are in the reciprocal axes of the conventional cell, and run from Γ up to the wave that doubles the primitive cell. A point with * is interpolated, which is least sure for the lowest branches, and can make a real mode imaginary. Here the interpolation may well make the lowest modes too soft."]}, "run_times": {"this_property": ["Our DFT code, r²SCAN single point (5 atoms, 2,048 k-points, spin-polarised): 30 s on 4 vCPUs (Intel Xeon).", "Our DFT code, r²SCAN single point, 53 runs (spin-polarised): from 35 s (5 atoms, 2,048 k-points) to 5.2 min (20 atoms, 512 k-points) on 16 vCPUs (Intel Xeon), summing to 2.6 h.", "phonopy, phonon spectrum and thermal properties from given force constants (5 atoms): 2 s on 4 vCPUs (AMD EPYC).", "phonopy, phonon density of states from given force constants (5 atoms): 1 s on 4 vCPUs (AMD EPYC).", "phonopy, phonon dispersion from given force constants (5 atoms): 2 s on 4 vCPUs (AMD EPYC).", "Together these used 42 vCPU-hours."]}}